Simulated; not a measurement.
{"formula": "La6C2NF3", "space_group": "C2/m", "property": "electric field gradients and quadrupole couplings", "method": {"name": "r²SCAN", "program": "dft", "known_error": "In our tests on 74 crystals, 83 quadrupole couplings of various elements lay typically 10% from the measured ones, and within 25% four times in five, though small ones can be far off."}, "notes": ["The gradients are for atoms at rest. Vzz is the tensor's principal value of largest size. A coupling is the size of eQVzz/h, for the isotope's tabulated quadrupole moment Q (Stone, IAEA, INDC(NDS)-0833, 2021). A site's number counts its element's sites in the structure's order."], "caution": "Some of these results are doubtful; see the notes after them.", "structure": {"cell": {"a": 6.485, "b": 11.253, "c": 6.662, "beta": 108.93}, "sites": [["La", "4i", 0.2551, 0, 0.7736], ["La", "8j", 0.24, 0.1649, 0.2257], ["C", "4g", 0, 0.3338, 0], ["N", "2a", 0, 0, 0], ["F", "2d", 0, 0.5, 0.5], ["F", "4h", 0, 0.176, 0.5]], "relaxed_in": "r²SCAN", "starting_structure": "a calculated one from the Alexandria database"}, "values": {"sites": {"La1": {"Vzz_1e21_V_per_m2": 4.26, "asymmetry": 0.68, "isotope": "139La", "quadrupole_coupling_size_MHz": 21.2, "highest_NQR_line_MHz": 4.33}, "La2": {"Vzz_1e21_V_per_m2": 3.28, "asymmetry": 0.87, "isotope": "139La", "quadrupole_coupling_size_MHz": 16.3, "highest_NQR_line_MHz": 3.22}, "C": {"Vzz_1e21_V_per_m2": 0.28, "asymmetry": 0.16}, "N": {"Vzz_1e21_V_per_m2": 0.39, "asymmetry": 0.41, "Vzz_axis": "at 48° to its shortest bond (to La)", "isotope": "14N", "quadrupole_coupling_size_MHz": 0.195, "highest_NQR_line_MHz": 0.166}, "F1": {"Vzz_1e21_V_per_m2": 0.35, "asymmetry": 0.58}, "F2": {"Vzz_1e21_V_per_m2": -0.26, "asymmetry": 0.36}}}, "ground_state": {"method": "r²SCAN", "program": "dft", "energy_above_hull_meV_per_atom": 31, "magnetic_order": "none"}, "notes_on_the_results": {"notes": ["By Löwdin's projections, N's p orbital along the axis of Vzz holds 1.36 electrons, and the two across it 1.36 each on average. These counts move charge from anions to cations, so they compare only between sites with like neighbours, and to about 0.03 electron. In our tests an imbalance of under 0.2 electron followed the gradient poorly.", "At La1, La2, C, F1 and F2, a coarser mesh of k-points may change the gradient by up to a quarter, or by 0.04 × 10²¹ V/m² where it is small.", "Where the asymmetry is near 1, Vzz's sign and axis say little."]}, "run_times": {"this_property": ["r²SCAN single point with electric field gradients, 2 runs (12 atoms): 11 s (448 k-points) and 18 s (900 k-points) on 16 vCPUs (AMD EPYC).", "r²SCAN single point (12 atoms, 448 k-points): 18 s on 16 vCPUs (AMD EPYC).", "Together these used 13 vCPU-minutes."]}}